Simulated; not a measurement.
{"formula": "CaIn2I8", "space_group": "C2/m", "property": "Bader charges", "method": {"name": "r²SCAN+rVV10, with Bader's analysis of the density", "program": "our DFT code", "known_error": "In our tests on over 100 crystals, our DFT code's and VASP's mean charges of an element differed by 0.01 e in the median, and by about 0.3 e at most, in perchlorates, where our DFT code's match a calculation with all the electrons."}, "notes": ["Sites are numbered by element in the order of the structure's list, and are given only where an element's atoms differ by 0.05 e or more.", "A Bader charge is not an oxidation state: in a salt it's usually smaller, and in an alloy it also counts how the atoms share the space.", "Our own script averages the atoms' charges, and gives any maximum of the density on a bond between two like atoms of a non-metal or metalloid to those atoms.", "The values leave out spin–orbit coupling.", "The remaining notes are on the crystal's structure and ground state.", "The gap of a halide in r²SCAN+rVV10 is typically 25 to 35% too narrow, by our tests.", "With spin–orbit coupling a gap in r²SCAN+rVV10 is usually too narrow, so it needn't be nearer the real one than the gap without."], "caution": "The crystal's structure or ground state is in some doubt; see the notes after the results.", "values": {"mean_charges_e": {"Ca": 1.52, "In": 1.15, "I": -0.48}, "charges_of_unlike_sites_e": {"I1": -0.5, "I2": -0.42, "I3": -0.5}, "mean_basin_volumes_Å3": {"Ca": 14.6, "In": 21.6, "I": 51.7}}, "structure": {"cell": {"a": 15.265, "b": 8.698, "c": 7.171, "beta": 92.75}, "sites": [["Ca", "2a", 0, 0, 0], ["In", "4i", 0.1771, 0, 0.6141], ["I", "4i", 0.1811, 0, 0.2316], ["I", "4i", 0.344, 0, 0.7512], ["I", "8j", 0.082, 0.2461, 0.7439]], "relaxed_in": "r²SCAN+rVV10", "starting_structure": "a calculated one from the Open Quantum Materials Database"}, "ground_state": {"method": "r²SCAN+rVV10", "program": "our DFT code", "energy_above_hull_meV_per_atom": 29, "magnetic_order": "none"}, "notes_on_the_results": {"notes": ["The remaining notes are on the crystal's structure and ground state.", "The crystal's relaxation moved far from the starting structure."]}, "run_times": {"this_property": ["Our DFT code, r²SCAN+rVV10 single point with Bader charges (11 atoms, 90 k-points): 27 s on 16 vCPUs (Intel Xeon)."]}}